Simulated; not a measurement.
{"formula": "Hf2N2Se", "space_group": "P-3m1", "property": "spin–orbit splittings at the band edges", "method": {"name": "r²SCAN with spin–orbit coupling", "program": "dft", "known_error": "In our tests on 11 semiconductors with no atom heavier than tellurium, r²SCAN's split-off energies were typically 5% under the measured ones (in Carrier and Wei, arXiv:cond-mat/0403409), while its gaps are usually too narrow, and its spin splittings have had only one test against measurement (Sakano et al., arXiv:1205.3005)."}, "notes": ["The bands, and so the gap, were made self-consistent with spin–orbit coupling, with no atom moved.", "The crystal has an inversion, which with time reversal keeps every level twofold, so no band's spins are split."], "caution": "The crystal's structure or ground state is in some doubt; see the notes after the results.", "structure": {"cell": {"a": 3.611, "c": 6.631}, "sites": [["Hf", "2d", "1/3", "2/3", 0.3049], ["N", "2d", "1/3", "2/3", 0.6308], ["Se", "1a", 0, 0, 0]], "relaxed_in": "r²SCAN", "starting_structure": "a calculated one from the Materials Project"}, "values": {"r²SCAN_gap_without_the_coupling_eV": 0.94, "r²SCAN_gap_with_the_coupling_eV": 0.86, "valence_top_at": "A", "conduction_bottom_at": "K", "valence_split_off_energy_eV": 0.38, "valence_spin_splitting_meV": 0, "valence_spin_splitting_coefficient_α_eV_Å": 0, "conduction_spin_splitting_meV": 0, "conduction_spin_splitting_coefficient_α_eV_Å": 0}, "ground_state": {"method": "r²SCAN", "program": "dft", "energy_above_hull_meV_per_atom": 14, "magnetic_order": "none"}, "notes_on_the_results": {"notes": ["Without the coupling, the valence edge at Γ has three levels within 298 meV. With it, the second pair of levels there lies 182 meV lower than the first, and the third 521 meV lower. That fits one threefold level which the crystal field has split, with a split-off energy of 376 meV, though the levels' orbitals weren't examined.", "Without the coupling, the conduction edge isn't a threefold level that lies clear of the other bands, so it gets no split-off energy.", "The remaining notes are on the crystal's structure and ground state.", "The crystal lies 14 meV per atom above another structure of this formula, one built by analogy with a form of Zr₂N₂Se, in space group P6_3/mmc.", "At its size, the gap in r²SCAN is typically 20 to 40% too narrow, by our tests, and can be under half the real one."]}, "run_times": {"this_property": ["r²SCAN+SOC single point with band energies (5 atoms, 243 k-points, with a search for the band edges over many further k-points): 6 s on 16 vCPUs (AMD EPYC)."]}}